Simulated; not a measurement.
{"formula": "TaP", "space_group": "P-6m2", "property": "Bader charges", "method": {"name": "r²SCAN, with Bader's analysis of the density", "program": "our DFT code", "known_error": "In our tests on over 100 crystals, our DFT code's and VASP's mean charges of an element differed by 0.01 e in the median, and by about 0.3 e at most, in perchlorates, where our DFT code's match a calculation with all the electrons."}, "notes": ["A Bader charge is not an oxidation state: in a salt it's usually smaller, and in an alloy it also counts how the atoms share the space.", "Our own script averages the atoms' charges, and gives any maximum of the density on a bond between two like atoms of a non-metal or metalloid to those atoms.", "Electrons between the atoms, as in an electride, count as an atom's unless the density has a maximum there.", "The values leave out spin–orbit coupling."], "caution": "The crystal's structure or ground state is in some doubt; see the notes after the results.", "structure": {"cell": {"a": 3.315, "c": 3.316}, "sites": [["Ta", "1a", 0, 0, 0], ["P", "1d", "1/3", "2/3", 0.5]], "relaxed_in": "r²SCAN", "starting_structure": "a calculated one from the Alexandria database"}, "values": {"mean_charges_e": {"Ta": 1.33, "P": -1.33}, "mean_basin_volumes_Å3": {"Ta": 14.0, "P": 17.6}}, "ground_state": {"method": "r²SCAN", "program": "our DFT code", "energy_above_hull_meV_per_atom": 5, "magnetic_order": "none"}, "notes_on_the_results": {"notes": ["The remaining notes are on the crystal's structure and ground state.", "The crystal lies 5 meV per atom above another structure of this formula, one from the Materials Project in space group I4_1md."]}, "run_times": {"this_property": ["Our DFT code, r²SCAN single point with Bader charges (2 atoms, 20×20×20 k-mesh): 10 s on 4 vCPUs (AMD EPYC)."]}}